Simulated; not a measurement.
{"formula": "SrCuSn3", "space_group": "I4mm", "property": "relaxed structure and formation energy", "method": {"name": "r²SCAN", "program": "dft", "known_error": "On alloys and other crystals with few anions or none in our tests, it missed measured formation enthalpies by 0.05 eV per atom and volumes by 1.5% on average. Its competing phases and elements may have used any of our builds. Put on one zero, their energies agreed within 0.13 meV per atom in nine of ten, but about one magnetic run in fifty ended in another state."}, "notes": ["A learned potential took the relaxation's first steps, and DFT finished it. No distortion of lower symmetry was looked for, except any that an order of spins or orbitals brings, so the crystal may be unstable against one.", "The values with spin–orbit coupling rest on a further run, with no atom moved. All the others leave it out.", "The hull is built from a list of measured and predicted phases of these elements, in the same method. Most of those were relaxed by a learned potential and then loosely by DFT, which in a few left the potential's cell as it was.", "In our tests the cohesive energies of 22 transition metals missed by 0.4 eV per atom on average, and a compound carries its elements' errors in proportion.", "The states at the Fermi level are averaged over about 0.1 eV.", "A label such as Sn1 counts that element's sites, in the structure's order.", "The formation energy is relative to fcc Sr (ferromagnetic in r²SCAN, unlike the real metal; the moments lower that metal by about 8 meV per Sr atom), fcc Cu and grey Sn.", "r²SCAN puts grey tin, the reference for Sn, about 0.1 eV per atom too far below white tin, the metal (against the real difference in Mehl et al., arXiv:2010.07168). So a metal's formation energy can be about 0.1 eV too high for each Sn atom, as our fit to measured intermetallics also finds, with a wide scatter. That changes its energy above the hull only where elemental Sn is a competing phase."], "values": {"formation_energy_eV_per_atom": -0.337, "energy_above_hull_meV_per_atom": 36, "cohesive_energy_eV_per_atom": 3.43, "band_gap_eV": 0.0, "states_at_fermi_level_per_eV_per_atom": 0.26, "unenhanced_sommerfeld_coefficient_mJ_per_K2_per_mol_of_atoms": 0.61, "density_g_per_cm3": 6.5, "volume_Å3_per_atom": 25.9, "magnetic_order": "none", "formation_energy_with_spin_orbit_eV_per_atom": -0.337, "band_gap_with_spin_orbit_eV": 0.0, "states_at_fermi_level_with_spin_orbit_per_eV_per_atom": 0.26, "dimensions_of_bonding": 3, "is_polar": true, "nearest_neighbours_Å": {"Cu–Sn": 2.57, "Sr–Sn": 3.57}, "neighbours": {"Sr": "12 Sn (4 at 3.57 and 8 at 3.66 Å) and 5 Cu (1 at 3.81 and 4 at 3.82 Å)", "Cu": "5 Sn (1 at 2.57 and 4 at 2.67 Å) and 5 Sr (1 at 3.81 and 4 at 3.82 Å)", "Sn1": "1 Cu at 2.57 Å, 4 Sn at 3.03 Å and 4 Sr at 3.57 Å", "Sn2": "2 Cu at 2.67 Å (132° apart), 6 Sn (2 at 3.03 and 4 at 3.45 Å) and 4 Sr at 3.66 Å [distorted cuboctahedron]"}, "lowest_mixture_of_other_formulas": [{"formula": "SrCuSn2", "space_group": "Cmcm", "share_of_atoms": 0.8, "formation_energy_eV_per_atom": -0.466, "structure_is_from": "the Materials Project"}, {"formula": "Sn", "share_of_atoms": 0.2}], "energy_above_that_mixture_meV_per_atom": 36}, "structure": {"cell": {"a": 4.873, "c": 10.909}, "sites": [["Sr", "2a", 0, 0, 0], ["Cu", "2a", 0, 0, 0.3496], ["Sn", "2a", 0, 0, 0.5852], ["Sn", "4b", 0, 0.5, 0.25]], "relaxed_in": "r²SCAN", "before_relaxation": {"source": "a calculated one from the Open Quantum Materials Database", "space_group": "I4mm", "cell": {"a": 4.92, "c": 11.012}, "sites": [["Sr", "2a", 0, 0, 0], ["Cu", "2a", 0, 0, 0.3478], ["Sn", "2a", 0, 0, 0.5825], ["Sn", "4b", 0, 0.5, 0.2478]]}}, "notes_on_the_results": {"notes": ["Another structure of this formula, one from Alexandria in space group Cmcm, lies 27 meV per atom below the crystal. That structure has a formation energy of −0.364 eV per atom and 26.1 Å³ per atom, and is listed with 10 atoms in its primitive cell. On its own mesh of k-points, that structure's gap is zero in r²SCAN.", "No moments survive from a start with parallel spins."]}, "run_times": {"relaxation_and_ground_state": ["The learned potential PET-MAD, first guess at the structure, which DFT may not use (5 atoms): 11 s on 4 vCPUs (AMD EPYC).", "r²SCAN single point, 4 runs (5 atoms): from 6 s (245 k-points, light settings) to 14 s (800 k-points) on 4 vCPUs (AMD EPYC), summing to 36 s.", "r²SCAN relaxation (5 atoms, 288 k-points, 5 steps): 12 s on 4 vCPUs (AMD EPYC).", "r²SCAN single point with band energies (5 atoms, 400 k-points, bands at 153 k-points): 23 s on 4 vCPUs (AMD EPYC).", "r²SCAN single point with density of states (5 atoms, 147 k-points, 1,176-point k-mesh for the density of states): 14 s on 4 vCPUs (AMD EPYC).", "r²SCAN+SOC single point with density of states (5 atoms, 147 k-points, 1,176-point k-mesh for the density of states): 13 s on 16 vCPUs (AMD EPYC).", "Together these used 9.9 vCPU-minutes."]}}